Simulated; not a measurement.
{"series": "Crystals in I4/mmm with 1 La, 2 Si and 2 X in the primitive cell: Hall coefficients", "what_changes": "the element X, and at times its site or the structure's type", "about": "These values are gathered from the members' own records, and the series may have further members that aren't given here. A pair of members is compared in the methods that have both. The methods disagree on it if two put it in opposite orders, each by more than any stated margin, and it's otherwise too close to tell if one is within that margin. Signs are counted likewise. A percentage is null where the mean size is within the margin. Agreement between methods doesn't show that they're right.", "quantities": [{"quantity": "the mean weak-field Hall coefficient at 295 K, for equal mean free paths, in 1e-10 m³/C", "methods_and_checks": ["Plane-wave PAW DFT, on perfect crystals at zero pressure, some of which may really be disordered, or stable only at another pressure or temperature. The main method is r²SCAN. Every method takes the main one's 0 K lattice. The transport is semiclassical, and the scattering isn't calculated: all states are assumed to have equal paths. The mean is a third of the Hall tensor's trace, and is negative for electrons. Our Hall coefficients missed their lab check, which was fixed beforehand for equal paths. In 15 nonmagnetic compounds at room temperature, two of them silicides and none an aluminide, the main method's differed from the measured ones by a median 59%, with one sign wrong, and 5 of 14 elements' signs were wrong too. For equal times the compounds' differed by 57%, with no sign wrong. With the phonons' own scattering they differed by 39%, with no sign wrong, in the 14 that gave a value. Most of the measurements are of films or were read off figures, and three doubtful ones were left out. Other studies of three of our worst misses, which we looked for only afterwards, differ from those used by up to tenfold and lie nearer to ours, so these figures may overstate our errors up to twofold."], "members": [{"member": "LaNi2Si2 (I4/mmm)", "note": "In HSE06 the program warned of a possible lower state, with a gap or unpaired spins, though true metals can get that warning too. None was searched for. In r²SCAN its bands' parts of the mean Hall coefficient for equal paths nearly cancel, so unequal scattering could change even its sign.", "r²SCAN": 0.612, "PBEsol": 0.65, "LAK": 0.727, "HSE06": 0.305, "r²SCAN with spin–orbit coupling": 0.594}, {"member": "LaCu2Si2 (I4/mmm)", "r²SCAN": 3.38, "PBEsol": 3.36, "LAK": 3.35, "HSE06": 3.41, "r²SCAN with spin–orbit coupling": 3.38}, {"member": "LaRu2Si2 (I4/mmm)", "note": "In r²SCAN its ρλ differs 2.4-fold between directions, so a polycrystal's Hall coefficient can lie far from this mean.", "r²SCAN": 2.79, "PBEsol": 2.75, "LAK": 2.5, "HSE06": 2.65, "r²SCAN with spin–orbit coupling": 2.93}, {"member": "LaRh2Si2 (I4/mmm)", "note": "For a field along at least one axis, the Hall coefficient's sign depends on the scattering. In r²SCAN its bands' parts of the mean Hall coefficient for equal paths nearly cancel, so unequal scattering could change even its sign.", "r²SCAN": 0.509, "PBEsol": 0.111, "LAK": 0.675, "HSE06": 1.43, "r²SCAN with spin–orbit coupling": 0.453}, {"member": "LaPd2Si2 (I4/mmm)", "note": "In r²SCAN its bands' parts of the mean Hall coefficient for equal paths nearly cancel, so unequal scattering could change even its sign.", "r²SCAN": 0.584, "PBEsol": 0.67, "LAK": 0.541, "HSE06": 0.6, "r²SCAN with spin–orbit coupling": 0.585}, {"member": "LaAg2Si2 (I4/mmm)", "r²SCAN": 4.0, "PBEsol": 4.5, "LAK": 3.57, "HSE06": 3.86, "r²SCAN with spin–orbit coupling": 3.97}, {"member": "LaOs2Si2 (I4/mmm)", "note": "In r²SCAN its ρλ differs 2.3-fold between directions, so a polycrystal's Hall coefficient can lie far from this mean.", "r²SCAN": 3.43, "PBEsol": 3.22, "LAK": 3.19, "HSE06": 2.43, "r²SCAN with spin–orbit coupling": 3.0}, {"member": "LaIr2Si2 (I4/mmm)", "note": "In r²SCAN its ρλ differs 2.3-fold between directions, so a polycrystal's Hall coefficient can lie far from this mean.", "r²SCAN": 2.95, "PBEsol": 2.29, "LAK": 3.03, "HSE06": 3.05, "r²SCAN with spin–orbit coupling": 3.0}, {"member": "LaAu2Si2 (I4/mmm)", "r²SCAN": 3.41, "PBEsol": 3.29, "LAK": 3.49, "HSE06": 3.47, "r²SCAN with spin–orbit coupling": 3.55}], "agreement": {"margin": 0.05, "all methods": {"on_each_member's_sign": {"agree": 9, "disagree": 0}, "on_each_pair's_order": {"agree": 27, "disagree": 7, "too_close_to_tell": 2}}, "PBEsol against r²SCAN": {"on_each_member's_sign": {"agree": 9, "disagree": 0}, "on_each_pair's_order": {"agree": 31, "disagree": 1, "too_close_to_tell": 4}, "mean_difference": -0.0916, "mean_absolute_difference_as_percent_of_the_mean_size": 9.6, "mean_absolute_difference_in_changes_between_members_as_percent_of_their_mean_size": 23.3}, "LAK against r²SCAN": {"on_each_member's_sign": {"agree": 9, "disagree": 0}, "on_each_pair's_order": {"agree": 31, "disagree": 1, "too_close_to_tell": 4}, "mean_difference": -0.0658, "mean_absolute_difference_as_percent_of_the_mean_size": 6.8, "mean_absolute_difference_in_changes_between_members_as_percent_of_their_mean_size": 15.2}, "HSE06 against r²SCAN": {"on_each_member's_sign": {"agree": 9, "disagree": 0}, "on_each_pair's_order": {"agree": 28, "disagree": 4, "too_close_to_tell": 4}, "mean_difference": -0.0511, "mean_absolute_difference_as_percent_of_the_mean_size": 12.5, "mean_absolute_difference_in_changes_between_members_as_percent_of_their_mean_size": 33.0}, "r²SCAN with spin–orbit coupling against r²SCAN": {"on_each_member's_sign": {"agree": 9, "disagree": 0}, "on_each_pair's_order": {"agree": 31, "disagree": 0, "too_close_to_tell": 5}, "mean_difference": -0.0226, "mean_absolute_difference_as_percent_of_the_mean_size": 4.0, "mean_absolute_difference_in_changes_between_members_as_percent_of_their_mean_size": 10.6}}}, {"quantity": "the mean weak-field Hall coefficient at 295 K, for equal relaxation times, in 1e-10 m³/C", "methods_and_checks": ["Plane-wave PAW DFT, on perfect crystals at zero pressure, some of which may really be disordered, or stable only at another pressure or temperature. The main method is r²SCAN. Every method takes the main one's 0 K lattice. The transport is semiclassical, and the scattering isn't calculated: all states are assumed to have equal times. The mean is a third of the Hall tensor's trace, and is negative for electrons. Our Hall coefficients missed their lab check, which was fixed beforehand for equal paths. In 15 nonmagnetic compounds at room temperature, two of them silicides and none an aluminide, the main method's differed from the measured ones by a median 59%, with one sign wrong, and 5 of 14 elements' signs were wrong too. For equal times the compounds' differed by 57%, with no sign wrong. With the phonons' own scattering they differed by 39%, with no sign wrong, in the 14 that gave a value. Most of the measurements are of films or were read off figures, and three doubtful ones were left out. Other studies of three of our worst misses, which we looked for only afterwards, differ from those used by up to tenfold and lie nearer to ours, so these figures may overstate our errors up to twofold."], "members": [{"member": "LaNi2Si2 (I4/mmm)", "note": "In HSE06 the program warned of a possible lower state, with a gap or unpaired spins, though true metals can get that warning too. None was searched for. In r²SCAN its bands' parts of the mean Hall coefficient for equal paths nearly cancel, so unequal scattering could change even its sign.", "r²SCAN": 0.545, "PBEsol": 0.506, "LAK": 0.616, "HSE06": 0.66, "r²SCAN with spin–orbit coupling": 0.66}, {"member": "LaCu2Si2 (I4/mmm)", "r²SCAN": 2.48, "PBEsol": 2.57, "LAK": 2.47, "HSE06": 2.51, "r²SCAN with spin–orbit coupling": 2.49}, {"member": "LaRu2Si2 (I4/mmm)", "note": "In r²SCAN its ρλ differs 2.4-fold between directions, so a polycrystal's Hall coefficient can lie far from this mean.", "r²SCAN": 4.23, "PBEsol": 4.26, "LAK": 4.09, "HSE06": 3.94, "r²SCAN with spin–orbit coupling": 4.47}, {"member": "LaRh2Si2 (I4/mmm)", "note": "For a field along at least one axis, the Hall coefficient's sign depends on the scattering. In r²SCAN its bands' parts of the mean Hall coefficient for equal paths nearly cancel, so unequal scattering could change even its sign.", "r²SCAN": 4.43, "PBEsol": 3.98, "LAK": 4.72, "HSE06": 5.26, "r²SCAN with spin–orbit coupling": 4.22}, {"member": "LaPd2Si2 (I4/mmm)", "note": "In r²SCAN its bands' parts of the mean Hall coefficient for equal paths nearly cancel, so unequal scattering could change even its sign.", "r²SCAN": 0.213, "PBEsol": 0.236, "LAK": 0.186, "HSE06": 0.253, "r²SCAN with spin–orbit coupling": 0.313}, {"member": "LaAg2Si2 (I4/mmm)", "r²SCAN": 1.43, "PBEsol": 1.66, "LAK": 1.45, "HSE06": 1.39, "r²SCAN with spin–orbit coupling": 1.43}, {"member": "LaOs2Si2 (I4/mmm)", "note": "In r²SCAN its ρλ differs 2.3-fold between directions, so a polycrystal's Hall coefficient can lie far from this mean.", "r²SCAN": 4.09, "PBEsol": 4.22, "LAK": 4.01, "HSE06": 3.88, "r²SCAN with spin–orbit coupling": 4.16}, {"member": "LaIr2Si2 (I4/mmm)", "note": "In r²SCAN its ρλ differs 2.3-fold between directions, so a polycrystal's Hall coefficient can lie far from this mean.", "r²SCAN": 4.43, "PBEsol": 4.56, "LAK": 4.26, "HSE06": 3.94, "r²SCAN with spin–orbit coupling": 4.21}, {"member": "LaAu2Si2 (I4/mmm)", "r²SCAN": 2.05, "PBEsol": 2.17, "LAK": 2.03, "HSE06": 2.21, "r²SCAN with spin–orbit coupling": 2.17}], "agreement": {"margin": 0.05, "all methods": {"on_each_member's_sign": {"agree": 9, "disagree": 0}, "on_each_pair's_order": {"agree": 30, "disagree": 4, "too_close_to_tell": 2}}, "PBEsol against r²SCAN": {"on_each_member's_sign": {"agree": 9, "disagree": 0}, "on_each_pair's_order": {"agree": 32, "disagree": 2, "too_close_to_tell": 2}, "mean_difference": 0.0293, "mean_absolute_difference_as_percent_of_the_mean_size": 5.2, "mean_absolute_difference_in_changes_between_members_as_percent_of_their_mean_size": 9.8}, "LAK against r²SCAN": {"on_each_member's_sign": {"agree": 9, "disagree": 0}, "on_each_pair's_order": {"agree": 35, "disagree": 0, "too_close_to_tell": 1}, "mean_difference": -0.00733, "mean_absolute_difference_as_percent_of_the_mean_size": 3.5, "mean_absolute_difference_in_changes_between_members_as_percent_of_their_mean_size": 7.4}, "HSE06 against r²SCAN": {"on_each_member's_sign": {"agree": 9, "disagree": 0}, "on_each_pair's_order": {"agree": 34, "disagree": 0, "too_close_to_tell": 2}, "mean_difference": 0.0161, "mean_absolute_difference_as_percent_of_the_mean_size": 9.2, "mean_absolute_difference_in_changes_between_members_as_percent_of_their_mean_size": 20.4}, "r²SCAN with spin–orbit coupling against r²SCAN": {"on_each_member's_sign": {"agree": 9, "disagree": 0}, "on_each_pair's_order": {"agree": 32, "disagree": 2, "too_close_to_tell": 2}, "mean_difference": 0.025, "mean_absolute_difference_as_percent_of_the_mean_size": 4.5, "mean_absolute_difference_in_changes_between_members_as_percent_of_their_mean_size": 8.7}}}, {"quantity": "the transverse magnetoresistance at 295 K, in 10 T and for a path of 10 nm, in %", "methods_and_checks": ["Plane-wave PAW DFT, on perfect crystals at zero pressure, some of which may really be disordered, or stable only at another pressure or temperature. The main method is r²SCAN. Every method takes the main one's 0 K lattice. The transport is semiclassical, and the scattering isn't calculated: all states are assumed to have equal paths. It's a mean over three axes at right angles, and has no lab check."], "members": [{"member": "LaNi2Si2 (I4/mmm)", "note": "In HSE06 the program warned of a possible lower state, with a gap or unpaired spins, though true metals can get that warning too. None was searched for.", "r²SCAN": 1.0, "PBEsol": 1.1, "LAK": 0.99, "HSE06": 0.95, "r²SCAN with spin–orbit coupling": 0.88}, {"member": "LaCu2Si2 (I4/mmm)", "r²SCAN": 0.77, "PBEsol": 0.81, "LAK": 0.71, "HSE06": 0.87, "r²SCAN with spin–orbit coupling": 0.76}, {"member": "LaRu2Si2 (I4/mmm)", "r²SCAN": 0.55, "PBEsol": 0.59, "LAK": 0.57, "HSE06": 0.58, "r²SCAN with spin–orbit coupling": 0.46}, {"member": "LaRh2Si2 (I4/mmm)", "r²SCAN": 0.83, "PBEsol": 0.86, "LAK": 0.81, "HSE06": 0.63, "r²SCAN with spin–orbit coupling": 0.78}, {"member": "LaPd2Si2 (I4/mmm)", "r²SCAN": 0.79, "PBEsol": 0.78, "LAK": 0.75, "HSE06": 0.73, "r²SCAN with spin–orbit coupling": 0.69}, {"member": "LaAg2Si2 (I4/mmm)", "r²SCAN": 0.75, "PBEsol": 0.85, "LAK": 0.64, "HSE06": 0.69, "r²SCAN with spin–orbit coupling": 0.72}, {"member": "LaOs2Si2 (I4/mmm)", "r²SCAN": 0.74, "PBEsol": 1.0, "LAK": 0.7, "HSE06": 0.56, "r²SCAN with spin–orbit coupling": 0.45}, {"member": "LaIr2Si2 (I4/mmm)", "r²SCAN": 0.38, "PBEsol": 0.48, "LAK": 0.35, "HSE06": 0.33, "r²SCAN with spin–orbit coupling": 0.36}, {"member": "LaAu2Si2 (I4/mmm)", "r²SCAN": 0.55, "PBEsol": 0.56, "LAK": 0.55, "HSE06": 0.52, "r²SCAN with spin–orbit coupling": 0.55}], "agreement": {"margin": 0.01, "all methods": {"on_each_member's_sign": {"agree": 9, "disagree": 0}, "on_each_pair's_order": {"agree": 23, "disagree": 13}}, "PBEsol against r²SCAN": {"on_each_member's_sign": {"agree": 9, "disagree": 0}, "on_each_pair's_order": {"agree": 27, "disagree": 6, "too_close_to_tell": 3}, "mean_difference": 0.0744, "mean_absolute_difference_as_percent_of_the_mean_size": 10.8, "mean_absolute_difference_in_changes_between_members_as_percent_of_their_mean_size": 40.5}, "LAK against r²SCAN": {"on_each_member's_sign": {"agree": 9, "disagree": 0}, "on_each_pair's_order": {"agree": 33, "disagree": 0, "too_close_to_tell": 3}, "mean_difference": -0.0322, "mean_absolute_difference_as_percent_of_the_mean_size": 5.2, "mean_absolute_difference_in_changes_between_members_as_percent_of_their_mean_size": 20.4}, "HSE06 against r²SCAN": {"on_each_member's_sign": {"agree": 9, "disagree": 0}, "on_each_pair's_order": {"agree": 29, "disagree": 5, "too_close_to_tell": 2}, "mean_difference": -0.0556, "mean_absolute_difference_as_percent_of_the_mean_size": 11.9, "mean_absolute_difference_in_changes_between_members_as_percent_of_their_mean_size": 49.6}, "r²SCAN with spin–orbit coupling against r²SCAN": {"on_each_member's_sign": {"agree": 9, "disagree": 0}, "on_each_pair's_order": {"agree": 30, "disagree": 3, "too_close_to_tell": 3}, "mean_difference": -0.0789, "mean_absolute_difference_as_percent_of_the_mean_size": 11.2, "mean_absolute_difference_in_changes_between_members_as_percent_of_their_mean_size": 44.6}}}]}